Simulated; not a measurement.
{"formula": "NiCoMnSe3", "space_group": "P2_1/m", "property": "Bader charges", "method": {"name": "r²SCAN+rVV10, with Bader's analysis of the density", "program": "our DFT code", "known_error": "In our tests on over 100 crystals, our DFT code's and VASP's mean charges of an element differed by 0.01 e in the median, and by about 0.3 e at most, in perchlorates, where our DFT code's match a calculation with all the electrons."}, "notes": ["Sites are numbered by element in the order of the structure's list, and are given only where an element's atoms differ by 0.05 e or more.", "A Bader charge is not an oxidation state: in a salt it's usually smaller, and in an alloy it also counts how the atoms share the space.", "Our own script averages the atoms' charges, and gives any maximum of the density on a bond between two like atoms of a non-metal or metalloid to those atoms.", "Electrons between the atoms, as in an electride, count as an atom's unless the density has a maximum there.", "The remaining notes are on the crystal's structure and ground state.", "Without a U, r²SCAN+rVV10 can turn an insulating sulfide or selenide with moments into a metal, as r²SCAN did GaV₄S₈ in our tests, though most such metals had no gap in HSE06 either.", "r²SCAN+rVV10 can give a metal moments that are too large, or that the real one lacks, and can choose the wrong order."], "values": {"mean_charges_e": {"Ni": 0.24, "Co": 0.5, "Mn": 1.02, "Se": -0.59}, "charges_of_unlike_sites_e": {"Se1": -0.58, "Se2": -0.55, "Se3": -0.62}, "mean_basin_volumes_Å3": {"Ni": 11.7, "Co": 12.0, "Mn": 11.0, "Se": 26.5}}, "structure": {"cell": {"a": 6.816, "b": 3.59, "c": 9.54, "beta": 102.09}, "sites": [["Ni", "2e", 0.0511, 0.25, 0.4222], ["Co", "2e", 0.596, 0.25, 0.0841], ["Mn", "2e", 0.2249, 0.25, 0.7018], ["Se", "2e", 0.5762, 0.25, 0.8335], ["Se", "2e", 0.7292, 0.25, 0.4985], ["Se", "2e", 0.941, 0.25, 0.1723]], "relaxed_in": "r²SCAN+rVV10", "starting_structure": "a calculated one from the Open Quantum Materials Database"}, "ground_state": {"method": "r²SCAN+rVV10", "program": "our DFT code", "energy_above_hull_meV_per_atom": 109, "magnetic_order": "antiferromagnetic"}, "run_times": {"this_property": ["Our DFT code, r²SCAN+rVV10 single point with Bader charges (24 atoms, 200 k-points, spin-polarised): 5.8 min on 16 vCPUs (AMD EPYC)."]}}